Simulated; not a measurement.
{"formula": "Sr4Nb2O9", "space_group": "P6_3/m", "property": "Seebeck coefficient against doping and temperature", "of": {"carriers": "electrons"}, "method": {"name": "Boltzmann equation at a constant relaxation time, on HSE06's bands with spin–orbit coupling, as our own script fitted them to its levels and r²SCAN's", "program": "The DFT code and BoltzTraP2 26.3.1", "known_error": "In our only tests with gaps over 1 eV in r²SCAN, on three oxides and TiCoSb, whose gaps reach 2.2 eV, it fell short of all 14 measured coefficients, typically by a third. Our checks add no k-points between the lines that a note describes, so a value can occasionally be off by several times what they show, above all where many bands cross near an edge, as in a supercell."}, "notes": ["Each mass is that of one parabolic band with as many electrons and the same conductivity or Seebeck coefficient.", "The values without an axis are for grains of all orientations side by side.", "While one sign of carrier conducts, the coefficient depends on how the relaxation time changes with energy, and not on its length. The second set of values has scattering in proportion to the density of states, which in doped crystals missed measurements by more, nearly always falling short, and sometimes had the wrong sign.", "Doping only moves the Fermi level in the static crystal's bands, which is crude at 10²¹ per cm³. Phonon drag and polarons are left out, and whether the crystal can be so doped or so heated isn't calculated.", "The remaining notes are on the crystal's structure and ground state.", "In a wide-gap oxide of Ti, V, Nb, Ta, Mo or W, the gap in r²SCAN is typically 0 to 15% below the measured edge of absorption, by our tests."], "structure": {"cell": {"a": 5.884, "c": 15.692}, "sites": [["Sr", "2a", 0, 0, 0.25], ["Sr", "2b", 0, 0, 0], ["Sr", "4f", "1/3", "2/3", 0.139], ["Nb", "4f", "1/3", "2/3", 0.6542], ["O", "6h", 0.448, 0.0375, 0.25], ["O", "12i", 0.0826, 0.3502, 0.6031]], "relaxed_in": "r²SCAN", "starting_structure": "a calculated one from the Alexandria database"}, "values": {"net_doping_per_cm3": [1e+18, 1e+19, 1e+20, 1e+21], "seebeck_coefficient_microvolt_per_K": {"300 K": [-585, -388, -205, -91], "600 K": [-704, -506, -312, -135], "900 K": [-749, -551, -353, -160]}, "seebeck_coefficient_with_scattering_by_density_of_states_microvolt_per_K": {"300 K": [-509, -312, -125, 5], "600 K": [-618, -420, -225, -55], "900 K": [-680, -482, -285, -99]}, "seebeck_coefficient_by_axis_microvolt_per_K": {"a": {"300 K": [-588, -391, -208, -88], "600 K": [-704, -506, -310, -133], "900 K": [-746, -548, -350, -156]}, "c": {"300 K": [null, null, null, null], "600 K": [null, null, null, null], "900 K": [null, null, null, null]}}, "conductivity_over_relaxation_time_1e18_per_ohm_m_s": {"300 K": [0.011, 0.11, 0.95, 5.7], "600 K": [0.0059, 0.059, 0.57, 4.3], "900 K": [0.004, 0.04, 0.39, 3.2]}, "conductivity_over_relaxation_time_by_axis_1e18_per_ohm_m_s": {"a": {"300 K": [0.013, 0.13, 1.2, 7.0], "600 K": [0.0072, 0.072, 0.69, 5.2], "900 K": [0.0048, 0.048, 0.47, 3.9]}, "c": {"300 K": [null, null, null, null], "600 K": [null, null, null, null], "900 K": [null, null, null, null]}}, "fermi_level_above_the_conduction_band_bottom_eV": {"300 K": [-0.11, -0.05, 0.01, 0.11], "600 K": [-0.3, -0.19, -0.06, 0.08], "900 K": [-0.52, -0.34, -0.16, 0.03]}, "conductivity_mass_in_electron_masses": {"300 K": [2.6, 2.7, 3.0, 5.0], "600 K": [4.8, 4.8, 5.0, 6.6], "900 K": [7.1, 7.1, 7.3, 8.8]}, "seebeck_mass_in_electron_masses": {"300 K": [2.0, 2.0, 2.2, 3.2], "600 K": [2.6, 2.6, 2.6, 2.6], "900 K": [2.4, 2.4, 2.4, 2.2]}, "highest_power_factor_over_relaxation_time_1e10_W_per_m_K2_s": {"300 K": 4.7, "600 K": 8.5, "900 K": 8.6}, "doping_at_that_power_factor_per_cm3": {"300 K": 9e+20, "600 K": 6e+20, "900 K": 7e+20}, "seebeck_coefficient_at_that_power_factor_microvolt_per_K": {"300 K": -94, "600 K": -174, "900 K": -192}, "with_a_coefficient_of_at_least_100_microvolt_per_K": {"highest_power_factor_over_relaxation_time_1e10_W_per_m_K2_s": {"300 K": 4.7}, "doping_at_that_power_factor_per_cm3": {"300 K": 7e+20}, "seebeck_coefficient_at_that_power_factor_microvolt_per_K": {"300 K": -100}}, "gap_of_these_bands_eV": 5.41}, "ground_state": {"method": "r²SCAN", "program": "dft", "energy_above_hull_meV_per_atom": 0, "magnetic_order": "none"}, "notes_on_the_results": {"notes": ["The bands are r²SCAN's, corrected by a fit to HSE06's own levels at 23 k-points. Near the edges the fit misses a point that is left out of it by about 4 meV, on average.", "The bands have a gap of 5.41 eV, against a gap of 4.34 eV in r²SCAN with spin–orbit coupling.", "The sums count the calculated bands' states within 1.2 eV of the band edges, with BoltzTraP2's limit on the Fermi function's argument (fd._FD_XMAX) set to 60. For the second set, our script finds the mean squared velocity at each energy in bins of 0.005 meV, on up to eight randomly shifted k-meshes.", "BoltzTraP2 interpolated the bands from 63 k-points that symmetry leaves distinct, and misses further points near the edges by about 3 meV. The crystal's lattice planes lie up to 15.7 Å apart, so each k-point near a band edge was put on a line of 12 across the zone, at right angles to those planes. As a check, the sums were repeated with lines of half as many, and with a Fourier series that is smoother from one line to the next, each time with other random shifts. That changes the given tables of Seebeck coefficients and conductivities by 4% or less, with a coefficient's size taken as at least 86 μV/K and at most 500. Any that it changes by over 5%, or doesn't give, is null, as is an axis's coefficient wherever its conductivity is. So is any mass or power factor that rests on one, or itself changes by over 10%, or whose best doping isn't settled.", "The highest power factor is sought among the dopings of 10¹⁷ to 10²¹ per cm³ that give the coefficient the carriers' own sign, and leave the Fermi level within 0.5 eV of the gap. At 300 K its coefficient is under 100 μV/K in size, so the carriers' own conduction of heat would leave a poor thermoelectric."]}, "run_times": {"this_property": ["r²SCAN+SOC single point with band energies, 3 runs (30 atoms, 32 k-points): from 26 s (bands at 18 k-points) to 48 s (bands at 36 k-points) on 16 vCPUs, summing to 1.8 min.", "Gaussian-process model of a hybrid's correction to the bands, 2 runs: 1 s each on 4 vCPUs (Intel Xeon).", "HSE06+SOC single point with band energies, 3 runs (30 atoms, 18 k-points, light settings): from 2.2 min (bands at 5 k-points) to 3.4 min (bands at 6 k-points) on 32 vCPUs (AMD EPYC), summing to 8.2 min.", "r²SCAN+SOC single point with band energies (30 atoms, 32 k-points, bands at 51 k-points): 2.2 min on 16 vCPUs (Intel Xeon).", "BoltzTraP2, band interpolation and Boltzmann transport, 3 runs (30 atoms, 33 bands): from 24 s (36 irreducible k-points) to 28 s (63 irreducible k-points) on 4 vCPUs (AMD EPYC), summing to 79 s.", "Together these used 5.5 vCPU-hours."]}}